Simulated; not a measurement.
{"formula": "Ba5P2OS", "space_group": "Cmc2_1", "property": "Bader charges", "method": {"name": "r²SCAN+rVV10, with Bader's analysis of the density", "program": "our DFT code", "known_error": "In our tests on over 100 crystals, our DFT code's and VASP's mean charges of an element differed by 0.01 e in the median, and by about 0.3 e at most, in perchlorates, where our DFT code's match a calculation with all the electrons."}, "notes": ["Sites are numbered by element in the order of the structure's list, and are given only where an element's atoms differ by 0.05 e or more.", "A Bader charge is not an oxidation state: in a salt it's usually smaller, and in an alloy it also counts how the atoms share the space.", "Our own script averages the atoms' charges, and gives any maximum of the density on a bond between two like atoms of a non-metal or metalloid to those atoms."], "caution": "The crystal's structure or ground state is in some doubt; see the notes after the results.", "values": {"mean_charges_e": {"Ba": 1.34, "P": -1.91, "O": -1.44, "S": -1.45}, "charges_of_unlike_sites_e": {"Ba1": 1.29, "Ba2": 1.35, "Ba3": 1.38, "Ba4": 1.32, "Ba5": 1.38}, "mean_basin_volumes_Å3": {"Ba": 28.6, "P": 42.6, "O": 18.6, "S": 34.1}}, "structure": {"cell": {"a": 4.618, "b": 18.741, "c": 12.985}, "sites": [["Ba", "4a", 0, 0.0063, 0], ["Ba", "4a", 0, 0.1347, 0.2245], ["Ba", "4a", 0, 0.1723, 0.5819], ["Ba", "4a", 0, 0.2116, 0.9023], ["Ba", "4a", 0, 0.4626, 0.2554], ["P", "4a", 0, 0.3711, 0.5361], ["P", "4a", 0, 0.3881, 0.9124], ["O", "4a", 0, 0.041, 0.6771], ["S", "4a", 0, 0.2964, 0.2358]], "relaxed_in": "r²SCAN+rVV10", "starting_structure": "a calculated one from the Alexandria database"}, "ground_state": {"method": "r²SCAN+rVV10", "program": "our DFT code", "energy_above_hull_meV_per_atom": 49, "magnetic_order": "none"}, "notes_on_the_results": {"notes": ["The remaining notes are on the crystal's structure and ground state.", "At its size, the gap in r²SCAN+rVV10 is typically 20 to 40% too narrow, by our tests, and can be under half the real one."]}, "run_times": {"this_property": ["Our DFT code, r²SCAN+rVV10 single point with Bader charges (18 atoms, 80 k-points): 20 s on 16 vCPUs (AMD EPYC)."]}}